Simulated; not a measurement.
{"formula": "V3NiRu2", "space_group": "Cmmm", "property": "electric field gradients and quadrupole couplings", "method": {"name": "r²SCAN", "program": "our DFT code", "known_error": "In our tests on 74 crystals, none a known magnet or with a U, 83 quadrupole couplings lay typically 10% from the measured ones, but small ones can be far off, and in four salts with nearly degenerate d orbitals Fe's Mössbauer splittings were mostly 1.6 to 3 times too large."}, "notes": ["The gradients are for atoms at rest. Vzz is the tensor's principal value of largest size. A coupling is the size of eQVzz/h, for the isotope's tabulated quadrupole moment Q (Stone, IAEA, INDC(NDS)-0833, 2021). A site's number counts its element's sites in the structure's order.", "The gradient at Ni is less sure than the known error says. In our repeats of gradients over 0.3 × 10²¹ V/m² that passed our other checks, our DFT code's and VASP's sizes differed by over a quarter at 17 of 48 sites of Ni and 12 of 44 of Ir, against 4% of all others.", "The gradients are those of the magnetic state, whose order, uneven filling of the orbitals or slight distortion can give a site a gradient or an asymmetry that the structure's symmetry forbids. Where it makes a site's atoms differ, the largest is given. An NQR line leaves out the hyperfine field of that order, which would split it.", "The remaining notes are on the crystal's structure and ground state.", "r²SCAN can give a metal moments that are too large, or that the real one lacks, and can choose the wrong order."], "caution": "Some of these results are doubtful; see the notes after them.", "structure": {"cell": {"a": 4.186, "b": 12.789, "c": 5.823}, "sites": [["V", "4k", 0, 0, 0.2598], ["V", "8n", 0, 0.324, 0.2271], ["Ni", "4i", 0, 0.1428, 0], ["Ru", "2b", 0.5, 0, 0], ["Ru", "2c", 0.5, 0, 0.5], ["Ru", "4j", 0, 0.1672, 0.5]], "relaxed_in": "r²SCAN", "starting_structure": "a calculated one from the Alexandria database"}, "values": {"sites": {"V1": {"Vzz_1e21_V_per_m2": -1.96, "asymmetry": 0.22, "Vzz_axis": "along c", "isotope": "51V", "quadrupole_coupling_size_MHz": 2.46, "highest_NQR_line_MHz": 0.524}, "V2": {"Vzz_1e21_V_per_m2": -1.12, "asymmetry": 0.9, "Vzz_axis": "towards a neighbouring Ru", "isotope": "51V", "quadrupole_coupling_size_MHz": 1.41, "highest_NQR_line_MHz": 0.275}, "Ni": {"Vzz_1e21_V_per_m2": 3.65, "asymmetry": 0.1, "isotope": "61Ni", "quadrupole_coupling_size_MHz": 14.3, "highest_NQR_line_MHz": 7.16}, "Ru1": {"Vzz_1e21_V_per_m2": 2.44, "asymmetry": 0.18, "isotope": "101Ru", "quadrupole_coupling_size_MHz": 27.1, "highest_NQR_line_MHz": 8.08}, "Ru2": {"Vzz_1e21_V_per_m2": 3.35, "asymmetry": 0.36, "isotope": "101Ru", "quadrupole_coupling_size_MHz": 37.2, "highest_NQR_line_MHz": 10.9}, "Ru3": {"Vzz_1e21_V_per_m2": -1.23, "asymmetry": 0.38, "isotope": "101Ru", "quadrupole_coupling_size_MHz": 13.7, "highest_NQR_line_MHz": 4.0}}}, "ground_state": {"method": "r²SCAN", "program": "our DFT code", "energy_above_hull_meV_per_atom": 79, "magnetic_order": "antiferromagnetic"}, "notes_on_the_results": {"notes": ["By Löwdin's projections, V1's d orbitals hold 3.87 electrons, and dxy + dx²−y² − (dxz + dyz)/2 − dz² is −0.11, with z along the axis of Vzz; V2's d orbitals hold 3.86 electrons, and dxy + dx²−y² − (dxz + dyz)/2 − dz² is +0.02, with z along the axis of Vzz. These counts move charge from anions to cations, so they compare only between sites with like neighbours, and to about 0.03 electron. A positive imbalance makes Vzz more positive, but uneven p orbitals, which aren't counted, often outweigh it.", "At Ni, Ru1, Ru2 and Ru3, a coarser mesh of k-points may change the gradient by up to a quarter, or by 0.04 × 10²¹ V/m² where it is small.", "Where the asymmetry is near 1, Vzz's sign and axis say little."]}, "run_times": {"this_property": ["Our DFT code, r²SCAN single point with electric field gradients, 2 runs (24 atoms, spin-polarised): 49 s (288 k-points) and 2.1 min (600 k-points) on 16 vCPUs (AMD EPYC).", "Our DFT code, r²SCAN single point (24 atoms, 288 k-points, spin-polarised): 1.7 min on 16 vCPUs (Intel Xeon).", "Together these used 74 vCPU-minutes."]}}